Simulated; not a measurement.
{"series": "6 layers of InSe", "what_changes": "the stacking", "about": "These values are gathered from the members' own records, and the series may have further members that aren't given here. A pair of members is compared in the methods that have both. The methods disagree on it if two put it in opposite orders, each by more than any stated margin, and it's otherwise too close to tell if one is within that margin. Signs are counted likewise. A percentage is null where the mean size is within the margin. Agreement between methods doesn't show that they're right.", "quantities": [{"quantity": "the potential's step, in mV", "methods_and_checks": ["Plane-wave PAW DFT in VASP, for free-standing layers with static nuclei, each in its method's own structure. Any values in HSE06 or the RPA are instead single points on the r²SCAN+rVV10 structures. Each layer's type of structure is assumed, and it may never have been made in that form. A stacking's letters are its planes' sites from the bottom, with capitals for the anions and a space between layers. A step is the electrostatic potential in the vacuum above less that below. r²SCAN+rVV10's steps are 10% off measured ones in bilayers and 20% in thicker stacks, for BN and dichalcogenides. It puts MoS₂'s above those of WS₂, MoSe₂ and WSe₂, where the one study of all four puts it lowest. Binding energies and gaps weren't checked against measurements. "], "members": [{"member": "AbbA BccB AbbA BccB AbbA BccB", "note": "Its own record lists a doubt.", "r²SCAN+rVV10": -0.9, "LDA": -11.8}, {"member": "AbbA BccB CaaC AbbA BccB CaaC", "note": "Its own record lists a doubt.", "r²SCAN+rVV10": -1.5, "LDA": -48.0}], "agreement": {"margin": 2.0, "all methods": {"on_each_member's_sign": {"agree": 0, "disagree": 0, "too_close_to_tell": 2}, "on_each_pair's_order": {"agree": 0, "disagree": 0, "too_close_to_tell": 1}}, "LDA against r²SCAN+rVV10": {"on_each_member's_sign": {"agree": 0, "disagree": 0, "too_close_to_tell": 2}, "on_each_pair's_order": {"agree": 0, "disagree": 0, "too_close_to_tell": 1}, "mean_difference": -28.7, "mean_absolute_difference_as_percent_of_the_mean_size": null, "mean_absolute_difference_in_changes_between_members_as_percent_of_their_mean_size": null}}}, {"quantity": "the binding energy per interface, in meV/Å²"}, {"quantity": "the gap, in eV", "methods_and_checks": ["Plane-wave PAW DFT in VASP, for free-standing layers with static nuclei, each in its method's own structure. Any values in HSE06 or the RPA are instead single points on the r²SCAN+rVV10 structures. Each layer's type of structure is assumed, and it may never have been made in that form. A stacking's letters are its planes' sites from the bottom, with capitals for the anions and a space between layers. A step is the electrostatic potential in the vacuum above less that below. r²SCAN+rVV10's steps are 10% off measured ones in bilayers and 20% in thicker stacks, for BN and dichalcogenides. It puts MoS₂'s above those of WS₂, MoSe₂ and WSe₂, where the one study of all four puts it lowest. Binding energies and gaps weren't checked against measurements. "], "members": [{"member": "AbbA BccB AbbA BccB AbbA BccB", "note": "Its own record lists a doubt.", "r²SCAN+rVV10": 1.046, "LDA": 0.534, "HSE06": 1.377}, {"member": "AbbA BccB CaaC AbbA BccB CaaC", "note": "Its own record lists a doubt.", "r²SCAN+rVV10": 1.048, "LDA": 0.538, "HSE06": 1.378}], "agreement": {"margin": 0.01, "all methods": {"on_each_member's_sign": {"agree": 2, "disagree": 0}, "on_each_pair's_order": {"agree": 0, "disagree": 0, "too_close_to_tell": 1}}, "LDA against r²SCAN+rVV10": {"on_each_member's_sign": {"agree": 2, "disagree": 0}, "on_each_pair's_order": {"agree": 0, "disagree": 0, "too_close_to_tell": 1}, "mean_difference": -0.511, "mean_absolute_difference_as_percent_of_the_mean_size": 48.8, "mean_absolute_difference_in_changes_between_members_as_percent_of_their_mean_size": null}, "HSE06 against r²SCAN+rVV10": {"on_each_member's_sign": {"agree": 2, "disagree": 0}, "on_each_pair's_order": {"agree": 0, "disagree": 0, "too_close_to_tell": 1}, "mean_difference": 0.33, "mean_absolute_difference_as_percent_of_the_mean_size": 31.6, "mean_absolute_difference_in_changes_between_members_as_percent_of_their_mean_size": null}}}]}